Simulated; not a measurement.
{"formula": "K2CaCeSe4", "space_group": "P2/m", "property": "refractive index and optical absorption", "method": {"name": "r²SCAN+rVV10 by independent particles, moved to HSE06's gap, without excitons, local fields, phonons or spin–orbit coupling", "program": "dft", "known_error": "In our tests on 54 crystals with direct gaps over 1.2 eV, it missed the refractive index measured below the gap by 3% on average, while Abbe numbers were about a quarter too high, and absorption near the edge was often only half the measured."}, "notes": ["The onsets share the error of HSE06's gap. In our three tests on gaps that end in an empty f level, HSE06 without spin–orbit coupling lay 0 to 1.1 eV above the measured optical gap.", "Coordinates of k are in the reciprocal axes of the conventional cell.", "The remaining notes are on the crystal's structure and ground state.", "r²SCAN leaves the 4f electron of trivalent Ce at the Fermi level, which can make an insulator a metal. A partly filled 4f shell has several states in r²SCAN, and a calculation can end in one that is up to 0.1 eV per atom above the lowest."], "caution": "Some of these results are doubtful; see the notes after them.", "values": {"refractive_index_at_long_wavelengths": 2.29, "electronic_permittivity": 5.26, "refractive_index_at_589_nm": 2.65, "refractive_index_at_589_nm_by_polarisation": {"at 34° from c": 2.34, "along b": 2.78, "at 16° from a": 2.8}, "birefringence_at_long_wavelengths": 0.227, "birefringence_at_589_nm": 0.455, "abbe_number": null, "onset_of_direct_absorption_at_1_per_μm_eV": 2.16, "onset_above_band_gap_eV": 0.38, "onset_of_direct_absorption_at_10_per_μm_eV": 2.61, "direct_absorption_at_589_nm_per_μm": 0.22, "efficiency_of_an_ideal_solar_cell_0.5_μm_thick_by_direct_absorption_percent": 15.7}, "structure": {"cell": {"a": 7.332, "b": 4.297, "c": 7.902, "beta": 108.08}, "sites": [["K", "1a", 0, 0, 0], ["K", "1e", 0.5, 0.5, 0], ["Ca", "1f", 0, 0.5, 0.5], ["Ce", "1g", 0.5, 0, 0.5], ["Se", "2m", 0.249, 0, 0.7081], ["Se", "2n", 0.2724, 0.5, 0.2915]], "relaxed_in": "r²SCAN+rVV10", "starting_structure": "a calculated one from the Alexandria database"}, "ground_state": {"method": "r²SCAN+rVV10", "program": "dft", "energy_above_hull_meV_per_atom": 6, "magnetic_order": "none"}, "notes_on_the_results": {"notes": ["Every transition is moved up by 1.02 eV, which makes the least direct gap 2.01 eV, as in HSE06. The band gap in HSE06 is 1.78 eV, and without phonons nothing is absorbed between the two.", "The transition across r²SCAN+rVV10's least direct gap, at the zone-boundary point k = (0.5, 0, −0.5), is forbidden or nearly so: its Kane energy 2|p|²/m is under 0.01 eV. The first transition at that point whose mean Kane energy is 1 eV or more lies 2.33 eV higher.", "Some polarisation reaches 1 per μm at 2.13 eV, and at 2.37 eV all of them do, a spread of 0.24 eV. The first polarisation lies along b and the last at 30° from c, 90° apart.", "Up to 9 eV, the mean ε₂, smoothed by 0.1 eV, has peaks of 4.4 at 2.8 eV, 3.0 at 3.9 eV, 4.1 at 5.3 eV and 6.7 at 7.5 eV.", "Light of 589 nm lies above the direct gap, so the index there is the real part of a complex one, which we haven't tested and which can change fast with the wavelength. The mean index rises by 0.3625 from 656 to 486 nm, for an Abbe number of 4.6, which doesn't count, since the crystal absorbs at or near those wavelengths.", "Sunlight (AM1.5G) offers 20.1 mA/cm² above the band gap of 1.78 eV, of which a film 500 nm thick on a mirror, with no reflection at its front, absorbs 11.6 by direct transitions. With only the radiative loss of a perfect absorber with that gap, a film's efficiency would be 15.7%. That is as uncertain as the absorption near the edge.", "The shift exceeds the gap that it corrects, so the strength of the absorption near the edge is uncertain. r²SCAN+rVV10 misplaces the f levels of Ce, so the transitions from or to them are unreliable.", "Spin–orbit coupling, which is left out, narrows the least direct gap by 0.17 eV, and may move the onsets by as much. The absorption at 589 nm could then be much stronger.", "The remaining notes are on the crystal's structure and ground state.", "At its size, the gap in r²SCAN+rVV10 is typically 20 to 40% too narrow, by our tests, and can be under half the real one.", "Its Ce comes out tetravalent, with no moment, which is doubtful in a compound without N, O, F or Cl: in our tests Ce was trivalent in all 30 such compounds that had a gap and a measured structure, though most of their formulas ask for that. So the real crystal, if it exists, may have moments on Ce, and then a narrower gap or none, whatever the method's usual error."]}, "run_times": {"this_property": ["HSE06 single point with band energies (8 atoms, 72 k-points, bands at 5 k-points): 1.8 min on 16 vCPUs (AMD EPYC).", "r²SCAN+rVV10 single point with independent-particle optics (8 atoms, 140 k-points, 70-point k-mesh for the optics, 112 bands, k·p interpolation between the k-points): 43 s on 4 vCPUs (AMD EPYC).", "r²SCAN+rVV10 single point with independent-particle optics (8 atoms, 140 k-points, 1 k-point for the optics, 31 empty bands): 30 s on 4 vCPUs (AMD EPYC).", "Together these used 33 vCPU-minutes."]}}